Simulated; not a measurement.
{"formula": "TlMnCl3", "space_group": "Pm-3m", "property": "relaxed structure and ground state", "method": {"name": "r²SCAN+D4", "program": "dft", "in_general": "The crystal is relaxed with density functional theory in a plane-wave PAW code, using r²SCAN+D4, with spin. That is r²SCAN, a meta-GGA functional, with the D4 correction for dispersion forces. DFT starts from a learned potential's guess (PET-MAD or PET-OMat) where that lies near the starting structure, and from the starting structure too where the guess goes far. A few collinear magnetic orders are tried wherever a moment survives, and the relaxation keeps the starting symmetry unless such an order lowers it. All this is at 0 K, for perfectly ordered crystals, without zero-point energy, spin–orbit coupling or a Hubbard U. D4 adds an attraction between pairs of atoms, whose strength goes by their elements, their numbers of neighbours and their estimated charges, and a term for triples. For many elements the pairs' strength can change abruptly with the number of neighbours, which put steps of up to 40 meV per atom in the energies of their measured crystals as we scaled the cells. Such steps turned up with Be, Na, Mg, K, Ca, Cr, Mn, Fe, Co, Ni, Rb, Sr, Tc, Ru, Pd, In, Sn, Cs, Ba, Eu, Re, Os, Tl and Pb, though seldom with some of them. Smaller ones, of up to about 7 meV per atom, also turned up with some of the other elements, most often Mo and W.", "caveats": ["Spin–orbit coupling, which is left out, may narrow this gap. In our tests on 202 insulators with thallium, pooled over methods from PBE and r²SCAN to hybrids and G₀W₀, it took 0.15 eV off the gap in the median, and up to 1.0."]}, "notes": ["The dispersion term of r²SCAN+D4 can change abruptly with an atom's number of neighbours. As we scaled measured crystals' cells, this put steps of up to 36 meV per atom in the energies of some with Mn, and of up to 13 meV per atom in the energies of some with Tl. We didn't check this crystal or its elements' references for such a step. One could make its cell and energy wrong."], "structure": {"cell": {"a": 4.978}, "sites": [["Tl", "1a", 0, 0, 0], ["Mn", "1b", 0.5, 0.5, 0.5], ["Cl", "3c", 0, 0.5, 0.5]], "relaxed_in": "r²SCAN+D4", "starting_structure": "a calculated one from the Materials Project", "before_relaxation": {"space_group": "Pm-3m", "cell": {"a": 5.069}, "sites": [["Tl", "1a", 0, 0, 0], ["Mn", "1b", 0.5, 0.5, 0.5], ["Cl", "3c", 0, 0.5, 0.5]]}}, "values": {"volume_Å3_per_atom": 24.67, "density_g_per_cm3": 4.92, "formation_energy_eV_per_atom": -1.539, "band_gap_eV": 3.62, "least_direct_gap_eV": 3.62, "magnetic_order": "antiferromagnetic", "net_spin_moment_μB_per_formula_unit": 0.0, "largest_atomic_spin_moment_μB": 4.36}, "notes_on_the_results": {"notes": ["Relaxed TlMnCl₃: space group Pm-3m, 5 atoms in the primitive cell, 24.67 Å³ per atom, 4.92 g/cm³", "Neighbours: Tl has 12 Cl at 3.52 Å [TlCl₁₂ cuboctahedron]. Mn has 6 Cl at 2.49 Å [MnCl₆ octahedron]. Cl has 2 Mn at 2.49 Å (180° apart) and 4 Tl at 3.52 Å.", "Formation energy: −1.539 eV per atom, from hcp Tl (space group P6_3/mmc), antiferromagnetic δ-Mn (space group Im-3m, not its usual form) and Cl₂ molecules.", "Magnetism: antiferromagnetic, with no net moment. Spins are opposed in all of the Mn–Mn pairs at 4.98 Å and in none at 7.04 Å. The spins form alternating (111) layers, 2.9 Å apart. The pairs that Cl bridges at over 140° are Mn–Cl–Mn at 4.98 Å (180°), all opposed. The moments within atomic spheres, whose radii are about 0.4 of each atom's shortest bond and so grow with it, are Mn ±4.36 μB.", "This is the lowest state found from four collinear starts. On the structure relaxed from parallel spins, rougher runs with fewer k-points give the states these energies in meV per Mn, by the share of Mn–Mn pairs that are opposed: this order (all at 5.00 Å), −77; 2/3 at 5.00 Å, −56; 1/3 at 5.00 Å, −30; parallel, 0. With each relaxed and with the full k-points, this state lies 79 meV per Mn below parallel spins.", "Band gap (r²SCAN+D4): 3.62 eV, direct. That is in the zone of the magnetic cell, which is twice as large as the crystal's primitive cell and folds its bands. Spin–orbit coupling, which is left out, may narrow this gap. In our tests on 202 insulators with thallium, pooled over methods from PBE and r²SCAN to hybrids and G₀W₀, it took 0.15 eV off the gap in the median, and up to 1.0."]}, "run_times": {"this_calculation": ["The learned potential PET-OMat, first guess at the structure, which DFT may not use (5 atoms): 7 s on 4 vCPUs (AMD EPYC).", "r²SCAN+D4 single point, 6 runs (spin-polarised): from 3 s (10 atoms, 3×3×3 k-mesh, light settings) to 6 s (10 atoms, 32 k-points, light settings) on 4 vCPUs (AMD EPYC), summing to 24 s.", "r²SCAN+D4 relaxation, 3 runs (spin-polarised): from 6 s (5 atoms, 5×5×5 k-mesh, 4 steps) to 8 s (10 atoms, 4×4×4 k-mesh, 5 steps) on 4 vCPUs (AMD EPYC), summing to 22 s.", "r²SCAN+D4 relaxation (10 atoms, 6×6×6 k-mesh, spin-polarised, 2 steps): 6 s on 16 vCPUs (Intel Xeon).", "r²SCAN+D4 single point with band energies, 2 runs (10 atoms, 6×6×6 k-mesh, spin-polarised): 6 s (bands at 3 k-points) and 9 s (bands at 20 k-points) on 4 vCPUs (AMD EPYC).", "Together these used 6.1 vCPU-minutes."]}}